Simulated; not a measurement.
{"formula": "FeCl3F4", "space_group": "P-1", "property": "band gap", "method": {"name": "HSE06, without phonons or spin–orbit coupling", "program": "dft", "known_error": "In our tests HSE06 left no gap in two magnets that are measured to have one of about 1 eV or more."}, "notes": ["The calculation keeps the crystal's symmetry, so it could miss a gap that needs orbitals or charges to order, or atoms to pair.", "The remaining notes are on the crystal's structure and ground state.", "r²SCAN+U+rVV10 can choose the wrong magnetic order, or give one to a crystal that really has none."], "caution": "The crystal's structure or ground state is in some doubt; see the notes after the results.", "values": {"band_gap_eV": 0.0, "sizes_of_the_largest_moments_within_atomic_spheres_μB": {"Fe": 4.03, "Cl": 0.17, "F": 0.12}}, "structure": {"cell": {"a": 3.893, "b": 8.891, "c": 9.558, "alpha": 63.16, "beta": 93.31, "gamma": 89.16}, "sites": [["Fe", "2i", -0.0325, 0.013, 0.3275], ["Cl", "2i", 0.3313, 0.41, 0.0376], ["Cl", "2i", 0.3081, 0.6222, 0.3058], ["Cl", "2i", 0.4139, 0.5911, 0.6277], ["F", "2i", 0.0703, 0.796, 0.8684], ["F", "2i", 0.0161, 0.8459, 0.5564], ["F", "2i", -0.0412, 0.8439, 0.2634], ["F", "2i", 0.5307, 0.9863, 0.6638]], "relaxed_in": "r²SCAN+U+rVV10 (U = 2.5 eV on Fe)", "starting_structure": "a calculated one from the Alexandria database"}, "ground_state": {"method": "r²SCAN+U+rVV10", "program": "dft", "energy_above_hull_meV_per_atom": 74, "band_gap_eV": 0.0, "magnetic_order": "antiferromagnetic"}, "notes_on_the_results": {"notes": ["The valence and conduction bands overlap, by at least 0.28 eV.", "The remaining notes are on the crystal's structure and ground state.", "The crystal's relaxation moved far from the starting structure.", "The crystal comes out as a metal with its U, which suits insulators: a U favours moments, and an order of charges or orbitals that would open a gap can be missed."]}, "run_times": {"this_property": ["HSE06 single point with band energies, 2 runs (32 atoms, 3×3×3 k-mesh, bands at 11 k-points, spin-polarised): 2.3 to 3.5 min each on 32 vCPUs (Intel Xeon).", "PBEsol+U single point, 2 runs (32 atoms, 8 k-points, spin-polarised): 32 to 66 s each on 4 vCPUs (Intel Xeon).", "PBEsol+U search for the lowest filling of the orbitals (32 atoms, 8 k-points, spin-polarised, light settings): 2.6 min on 4 vCPUs (Intel Xeon).", "Together these used 3.3 vCPU-hours."]}}